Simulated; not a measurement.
{"fragment": "Mo(HI)N", "formula": "MoHNI", "face": "β-Mo₂N(001)", "about": "Part of a network of reactions for the thermal atomic layer deposition of Mo2N on itself. The slab was cut from the crystal at rev-vdW-DF2's lattice (a = 4.244, c = 7.987 Å), and is 10.3 Å thick, with its lowest 67% of atoms held and Mo and N outermost. In rev-vdW-DF2 it had the lowest surface energy of 12 endings with the film's own formula, of 8 low-index faces that aren't polar, each in its smallest cell. In rev-vdW-DF2's tests of this slab with Cl, CO and an adatom, a finer k-mesh than the energies' moved an energy of adsorption by up to 0.03 eV (1.3%), a wider cell (where the site was the same) by 0.01 eV (0.4%), and more held layers by 0.01 eV (0.6%), where the percentages are of those energies' mean size. In rev-vdW-DF2 3.5% of the bulk crystal's phonon modes are imaginary, down to 125i cm⁻¹, so it may distort, though this slab didn't. By that functional's static energies this ending would take up more N wherever the film is stable, so a lone fragment here binds to a face that would probably be partly covered. Vibrations are taken on a rigid slab, so by the reduced mass the stretch of a bond to one of its N, other than H's, can be a quarter or more too low. The film is taken to be this form of the crystal, though it may grow in another, or be amorphous.", "method": "Plane-wave PAW DFT. rev-vdW-DF2 made the structures and vibrations, from starts that learned potentials proposed, and r²SCAN+rVV10, optB88-vdW and RPBE are single points on those structures. optB88-vdW is close kin to rev-vdW-DF2, so their agreement shows little, and RPBE has no dispersion, so it binds large fragments too weakly. A star marks what is adsorbed. Each fragment is alone in its cell on a clean face, where a film that grows is crowded and rough. Energies are electronic, with no zero-point energy unless they say so. The slab is Mo72N36, with its lowest 72 atoms held, in a cell of 1.08 nm² by 27.5 Å, with a dipole correction. Its k-mesh is 2×2 shifted for structures and 3×3 shifted for energies, which are extrapolated from a Gaussian smearing of 0.2 eV. Each energy had a search for lower electronic states. rev-vdW-DF2's also tested for a magnet, and the other methods have spin only where it found one. Free molecules and solids were relaxed in rev-vdW-DF2 too, in cells and meshes of their own, and each method has one cutoff for them and the slab. Atoms count as bonded within 1.22 times the sum of their covalent radii plus 0.1 Å, and hollows of different stacking aren't told apart. Wavenumbers are with the slab held still, so by the reduced mass the stretch of a bond to one of its atoms is too low, by up to about half where that atom is much the lighter.", "search": "The learned potential PET-MAD relaxed 112 starts, which were made by docking it at random sites. It then tried 64 changes to the lowest. Another learned potential relaxed 144 more starts. DFT relaxed 5 of the proposed structures.", "known_errors": ["Against 9 binding energies of H, O and small molecules on Ru, Rh and Ir, derived from measurements, the mean absolute error was 0.33 eV (29% of the mean size) in rev-vdW-DF2, 0.49 (43%) in r²SCAN+rVV10, 0.33 (29%) in optB88-vdW and 0.29 (25%) in RPBE. In rev-vdW-DF2, all of them were too strong. RPBE's error is mostly that of NH₃ and two alkanes, which it binds too weakly or not at all. In rev-vdW-DF2, 7 differences between them of over 0.2 eV (0.61 on average) were 25% off, and 100% had the right sign. So rev-vdW-DF2 missed our pass mark (0.2 eV and 25%, with differences under 50% off and 85% right in sign). Trends between faces are barely tested. No measured case had a halogen, a precursor or a large ligand, or was on Mo or a compound.", "In all 26 whole reactions that were checked against tabulated enthalpies (of metal halides, carbonyls and RuO₄), all four methods put the way from the gaseous precursor to the film too far uphill, by a mean 1.6 to 1.9 eV a molecule (47% to 57% of the mean size). Their spread doesn't show this error, and how it's shared among the steps is unknown.", "A random 75 early fragments were searched again, about three times as hard and from another seed. In rev-vdW-DF2 that found a state over 0.1 eV lower (3% of a mean formation energy) in 6 of them, by at most 0.8 eV. The larger ones among them had had about 50 to 65 starts on PET-MAD, where later ones have 112."], "first_starts_that_became_something_else_on_PET-MAD": {"MoNI* + H*": 79, "MoHNI*": 3, "Mo* + H* + I* + N*": 1, "MoI* + H* + N*": 1, "others": 4}, "formation_energy_eV": {"reaction": "Mo(solid) + HI(g) + NH3(g) → Mo(HI)N* + 1.5 H2(g)", "rev-vdW-DF2": 0.31, "r²SCAN+rVV10": 0.35, "optB88-vdW": 0.16, "RPBE": 1.22, "range": "1.06 eV, 208% of their mean size (0.19 eV without RPBE)", "signs": "agree"}, "in_rev-vdW-DF2": {"bonded": "Mo to 4 Mo; N to 2 Mo", "bonds_to_the_slab_Å": {"Mo1–Mo(s)": [2.43, 2.53, 3.02, 3.1], "N4–Mo(s)": [2.09, 2.12]}, "own_bonds_Å": {"Mo1–I2": 2.78, "I2–H3": 1.7, "Mo1–N4": 1.82}, "bader_charge_e": -0.52, "bader_charges_e": {"Mo1": 0.73, "I2": 0.02, "H3": -0.11, "N4": -1.16}, "work_function_eV": {"clean": 4.15, "with_it": 3.91}, "d_band_centre_of_the_bonded_atoms_when_clean_eV": -0.3, "largest_move_of_a_slab_atom_Å": 0.21, "wavenumbers_cm-1": "22 26 79 151 175 205 295 318 433 458 738 1729", "poses_and_their_eV_above_it_on_the_structures_mesh": [["Mo to 4 Mo; N to 2 Mo", 0.0], ["Mo to 4 Mo; I to 1 Mo; N to 1 Mo", 0.11]], "structure_Å": "Mo1 0.00 0.00 1.42; I2 -1.37 -1.63 3.21; H3 -0.59 -1.66 4.72; N4 0.04 1.82 1.34; Mo(s) 1.44 2.22 -0.20; Mo(s) -1.52 -0.74 -0.33; Mo(s) 1.77 -0.74 -0.23; Mo(s) -1.34 2.18 -0.19"}, "run_times": ["a search for a fragment's poses with the learned potential PET-MAD (112 atoms): 658 s on 16 vCPUs (AMD EPYC).", "relaxations with a learned potential, and not DFT (112 atoms): 20 s on one shared H100.", "rev-vdW-DF2 relaxation of a slab, 6 runs (108 to 112 atoms): 56 to 469 s each on 16 vCPUs (AMD EPYC, Intel Xeon).", "rev-vdW-DF2 single point on a slab, with a search for lower electronic states, 3 runs (108 to 112 atoms): 31 to 1,487 s each on 16 vCPUs (AMD EPYC, Intel Xeon).", "r²SCAN+rVV10 single point on a slab, with a search for lower electronic states, 2 runs (108 to 112 atoms): 227 to 245 s each on 16 vCPUs (AMD EPYC).", "optB88-vdW single point on a slab, with a search for lower electronic states, 2 runs (108 to 112 atoms): 76 to 95 s each on 16 vCPUs (AMD EPYC, Intel Xeon).", "RPBE single point on a slab, with a search for lower electronic states, 2 runs (108 to 112 atoms): 122 to 150 s each on 16 vCPUs (Intel Xeon).", "rev-vdW-DF2 force constants of an adsorbate by finite differences in the DFT code (112 atoms): 607 s on 16 vCPUs (Intel Xeon)."]}